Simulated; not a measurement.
{"formula": "Pr2Co7B3", "space_group": "P6/mmm", "property": "magnetic ground state among collinear orders", "method": {"name": "r²SCAN", "program": "our DFT code", "known_error": "On metals of V to Ni other than oxides and halides in our tests, it told rightly whether a magnet has a net moment or is an antiferromagnet in 82 of 96, made strong magnets' net moments 14% too large on average, and gave moments to 13 of 22 that have no magnetic order. Its competing phases and elements may have used any of our builds. Put on one zero, their energies agreed within 0.13 meV per atom in nine of ten, but about one magnetic run in fifty ended in another state."}, "notes": ["The moments are spins alone, and a site's is that within a sphere whose radius is about 0.4 of its atom's shortest bond.", "A label such as Pr1 counts that element's sites, in the structure's order.", "Moments that are too large can reverse the polarisation's sign, as they do in iron.", "Pr is calculated as trivalent, with its 4f electrons held in the core, so their moment and levels are left out. Its PAW file is pslibrary's, regenerated with an added f projector that was set by agreement with VASP.", "r²SCAN puts the magnetic metals Cr, Fe and Co too low in energy beside many of their compounds, so one that has been made can seem unstable, most of all where that element is among its competing phases.", "In our tests r²SCAN made most magnetic metals' net moments too large, a few by over half. A weak moment can be several times too large, and even a large one may not be real."], "caution": "Some of these results are doubtful; see the notes after them.", "structure": {"cell": {"a": 5.156, "c": 12.597}, "sites": [["Pr", "1a", 0, 0, 0], ["Pr", "1b", 0, 0, 0.5], ["Pr", "2e", 0, 0, 0.2625], ["Co", "2c", "1/3", "2/3", 0], ["Co", "6i", 0.5, 0, 0.1548], ["Co", "6i", 0.5, 0, 0.3854], ["B", "2d", "1/3", "2/3", 0.5], ["B", "4h", "1/3", "2/3", 0.2709]], "relaxed_in": "r²SCAN", "starting_structure": "a measured one from the Crystallography Open Database"}, "values": {"magnetic_order_without_4f_moments": "ferromagnetic", "kind_of_order_is_decided_in_this_method": true, "net_moment_without_4f_moments_μB_per_formula_unit": 5.36, "magnetisation_without_4f_moments_T": 0.43, "site_moments_without_4f_moments_μB": {"Pr1": -0.25, "Pr3": -0.12, "Co1": 1.97, "Co2": 1.31, "Co3": 0.17, "B2": -0.04}, "spin_polarisation_at_fermi_level_percent_without_4f_moments": -53, "list_of_orders": [{"order": "parallel spins with another filling of the orbitals", "energy_meV_per_magnetic_atom": -6.2}, {"order": "parallel spins", "energy_meV_per_magnetic_atom": 0}, {"order": "spins opposed in none of the Co1–Co2 pairs at 2.45 Å and all of the Co2–Co2 pairs at 8.70 Å", "energy_meV_per_magnetic_atom": 6.1}, {"order": "spins opposed in all of the Co1–Co2 pairs at 2.45 Å and none of the Co2–Co2 pairs at 8.70 Å", "energy_meV_per_magnetic_atom": 223}]}, "ground_state": {"method": "r²SCAN", "program": "our DFT code", "energy_above_hull_meV_per_atom": 96}, "notes_on_the_results": {"notes": ["By their coarse meshes of k-points, the list's energies can be several meV off.", "The polarisation is averaged over about 0.1 eV, and is negative since it favours the minority spin.", "The opposed moments on Pr are too small to count in the order's name, and over 0.5 μB they would make it ferrimagnetic.", "This is the lowest state found from 15 collinear starts. The list's distances and energies, per magnetic atom, are from rougher runs with fewer k-points, on the structure relaxed from parallel spins. With the two compared states relaxed and with the full k-points, the best other state lies 5.8 meV per magnetic atom higher. The list leaves out further states, from +35 up. The atoms that count as magnetic here are 4/7 of the Co."]}}